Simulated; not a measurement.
{"formula": "Ba2NiPt3Sb4", "space_group": "P-4m2", "property": "orbital make-up of the electronic states", "method": {"name": "r²SCAN, with Löwdin's projections of the states", "program": "our DFT code", "known_error": "In our tests on 61 crystals, our DFT code and VASP agreed within 0.05 eV on a centre and 1 point on a share nine times in ten, but another choice of orbitals often changes a share by 10 to 60% of itself, and typically moves a centre by 0.1 eV, or by 0.3 for an early metal's d and 0.7 for a metal's p."}, "notes": ["Our DFT code projects the states on free atoms' orbitals, made orthogonal by Löwdin's method, and our own script averages over energy, so counts and shares are approximate.", "A shell's centre is the mean energy of the middle 80% of its filled states, over all its element's atoms, and its marks are the means around their 10% and 90% points. Its count includes its share of the bonds, so a formally empty shell has one too.", "Energies are from the Fermi level, and states are counted down to −12 eV, or −17 for Ba 5p, Sb 5s and Sb 5p. A shell may have gaps between its marks, so its centre is a mean and needn't be a level. Weight in a distant band can pull a mark far out, and the centre too.", "Densities of states are of both spins, and are converged to about 5%, except beside narrow peaks and in dips. Those at the Fermi level are averaged over about 0.1 eV, so beside a steep edge they take in its tail.", "The rest of the states lies in shells that aren't named, such as most elements' outer s, or in no orbital, as between the atoms. Most metals' empty p shells aren't projected on, so their neighbours' counts and shares take in part of that weight.", "The empty d shell of Ba is projected on for the shares, and not for the counts.", "The d shell of Ba is wide enough to take in part of the neighbours' states, so its weight at the Fermi level can be too high.", "These states are calculated without spin–orbit coupling, which would split Ba 5p, Pt 5d and Sb 5p."], "values": {"filled_shells": {"Ba 5p": {"electrons_per_atom": 6.0, "centre_eV": -13.47, "lower_mark_eV": -13.7, "upper_mark_eV": -12.4}, "Ni 3d": {"electrons_per_atom": 9.0, "centre_eV": -1.33, "lower_mark_eV": -2.4, "upper_mark_eV": -0.5}, "Pt 5d": {"electrons_per_atom": 9.2, "centre_eV": -3.52, "lower_mark_eV": -5.1, "upper_mark_eV": -1.7}, "Sb 5s": {"electrons_per_atom": 1.7, "centre_eV": -9.76, "lower_mark_eV": -11.6, "upper_mark_eV": -3.8}, "Sb 5p": {"electrons_per_atom": 3.7, "centre_eV": -3.57, "lower_mark_eV": -6.4, "upper_mark_eV": -0.7}}, "states_at_the_fermi_level_per_eV_per_atom": 0.57, "mean_states_per_eV_per_atom_in_ranges_from_the_fermi_level": {"−1.5 to 0 eV": 0.82, "−0.3 to 0 eV": 0.62, "0 to 0.3 eV": 0.53, "0 to 1.5 eV": 0.35}, "shares_at_the_fermi_level_percent": {"Sb 5p": 33, "Ni 3d": 20, "Pt 5d": 18, "Ba 5d": 16, "Sb 5s": 5, "the rest": 8}, "states_at_the_fermi_level_per_eV_per_atom_of_its_element": {"Ba 5d": 0.45, "Ni 3d": 1.14, "Pt 5d": 0.35, "Sb 5s": 0.068, "Sb 5p": 0.48}}, "structure": {"cell": {"a": 4.74, "c": 10.632}, "sites": [["Ba", "2g", 0, 0.5, 0.2428], ["Ni", "1a", 0, 0, 0], ["Pt", "1b", 0.5, 0.5, 0], ["Pt", "2g", 0, 0.5, 0.6221], ["Sb", "1c", 0.5, 0.5, 0.5], ["Sb", "1d", 0, 0, 0.5], ["Sb", "2g", 0, 0.5, 0.8809]], "relaxed_in": "r²SCAN", "starting_structure": "a calculated one from the Alexandria database"}, "ground_state": {"method": "r²SCAN", "program": "our DFT code", "energy_above_hull_meV_per_atom": 22, "magnetic_order": "none"}, "notes_on_the_results": {"notes": ["Within 1.5 eV of the Fermi level the density of states, per eV and atom and averaged over about 0.1 eV, is highest (1.63) at −1.25 eV. It stays above half of that from −1.43 to −1.07 eV. Within 1.5 eV of the Fermi level it is lowest (0.23) at the upper end of that range."]}, "run_times": {"this_property": ["Our DFT code, r²SCAN single point with density of states, 2 runs (10 atoms, 256 k-points, 1,372-point k-mesh for the density of states): 30 to 49 s each on 16 vCPUs (AMD EPYC).", "Of these, the runs added for the analysis of the shells (methods run: r²SCAN) used 13 vCPU-minutes.", "Of these, the runs added for the analysis of the Fermi level (methods run: r²SCAN) used 8.0 vCPU-minutes.", "A calculation may also rest on runs that weren't added for it."]}}